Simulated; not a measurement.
{"molecule": "SiCl2(PMe3)", "what": "The cross section and rate for the ionisation of dichloro(trimethylphosphine)silicon by electrons, with its polarisability, in the gas", "formula": "C3H9Cl2PSi", "ligands": {"PMe3": "trimethylphosphine"}, "about": "Each species is calculated as one molecule in vacuum, in its lowest form found. Molecules are chosen to fill series, and some have never been made.", "series": ["The ions of MCl2(PMe3), in the gas", "The ions of SiCl2L (L neutral), in the gas"], "method": {"structure": "The lowest form found of the neutral, a singlet, from starts that the learned potential OrbMol-v2 proposed. It was relaxed in ωB97X-D3(BJ), in PySCF.", "cross_section": "The binary-encounter-Bethe (BEB) model of Kim and Rudd (Phys. Rev. A 50, 3954), a formula with no fitted constant, on the binding and kinetic energies of Hartree–Fock orbitals from PySCF 2.15.1. Those are in def2-TZVP. The level with the largest share (94%) of the orbital that ωB97X-D3(BJ)'s ion lacks is moved to ωB97M-V's vertical ionisation energy, as is any that lies above that, and the others keep Hartree–Fock's energies, which are often too deep. The rates depend strongly on those levels, so they're rougher than the peak. It's the total over all the ions that a collision gives, but leaves out excitation followed by autoionisation. Orbitals of like energies are listed together. Atoms beyond Ne have that basis uncontracted, and SBKJC core potentials, after Huo and Kim (Chem. Phys. Lett. 319, 576). Ionisation from those cores is left out.", "on_G₀W₀'s_levels": "The same sum, on ωB97X-D3(BJ)'s orbitals in that basis, with their binding energies from PySCF's G₀W₀ (density-fitted, by analytic continuation), and with no level moved. Each estimates a band of the photoelectron spectrum, without spin–orbit coupling, though beyond about 20 eV a real band often breaks up into satellites. Levels that DFT puts deeper than 40 eV only keep DFT's energies, and are marked so. A level's make-up is Löwdin's, in the free atoms' orbitals.", "dipole_and_polarisability": "ωB97M-V without its VV10 term, in PySCF, with all electrons in x2c-TZVPPall and diffuse functions. The polarisability is the electronic part alone, from the dipole in small static fields."}, "checks_against_measurements": ["On 13 measured peak cross sections of main-group molecules (etchants, CO2 and halides of Si, Ga, Ge and Sn), BEB on Hartree–Fock's levels is off by a mean of 1.54 Å² (20.6%), and it misses the limits that were set beforehand (20% in values, 50% in their differences, and 85% of those with the right sign). Its mean signed error is -9.8%, and its largest is 3.71 Å². Its differences between related molecules are 38% off, and 10 of the 11 that are clearly not zero have the right sign. On those 13, BEB on G₀W₀'s levels is off by 22.7%, and misses the limits too. On 7 more (alcohols, oxides of nitrogen and C2H2), which are too few to judge, the two are off by 12.5% and 20.6%, or 16.1% and 19.5% with a rough value for SiMe4.", "The rates, and the cross sections away from the peak, aren't checked.", "On 240 measured photoelectron bands up to 20 eV, of 50 small closed-shell molecules with no metal (matched in order), G₀W₀ is off by a mean of 0.24 eV (1.6%) and at most 1.0 eV, which passes the limit of 3% that was set beforehand. On 58 measured first bands of closed shells, many with heavy atoms, G₀W₀ is off by a mean of 0.15 eV (1.3%) and at most 0.5 eV, which passes the limit of 3% that was set beforehand. Radicals' aren't checked.", "On 16 measured polarisabilities (of hydrides, halides, three metallocenes and OsO4), ωB97M-V is off by a mean of 0.31 Å³ (3.6%), which passes the limit of 6% that was set beforehand, as do its trends. It had no case like this one, so this counts as unchecked."], "vertical_ionisation_energy_eV": {"ωB97M-V": 7.82, "PBE0-D3(BJ)": 7.64, "r²SCAN-D4": 7.52, "B2GP-PLYP-D3(BJ)": 7.72, "CCSD(T)": 7.84}, "Hartree–Fock_orbitals_[binding_eV,kinetic_eV,electrons]": [[8.0, 16.3, 2, "moved to the ionisation energy"], [11.0, 23.5, 2], [11.3, 24.3, 2], [11.9, 23.4, 2], [12.7, 20.8, 2], [13.2, 21.2, 2], [13.4, 23.8, 2], [14.0, 28.0, 4], [15.6, 27.6, 2], [16.2, 26.1, 4], [16.7, 20.1, 2], [17.0, 24.0, 4], [17.9, 19.4, 2], [21.2, 20.9, 2], [26.7, 33.6, 4], [28.4, 14.7, 2], [28.9, 18.4, 2], [29.5, 18.8, 2], [306.4, 435.9, 6]], "BEB_cross_section_Å²": {"8 eV": 0.0599, "10 eV": 0.768, "12 eV": 1.6, "15 eV": 3.93, "20 eV": 8.77, "30 eV": 15.6, "50 eV": 20.8, "70 eV": 21.6, "100 eV": 20.5, "200 eV": 15.7, "500 eV": 8.96, "1000 eV": 5.36}, "its_peak": {"eV": 68, "Å²": 21.6}, "BEB_rate_coefficient_for_Maxwellian_electrons_m³_per_s": {"kT = 2 eV": {"value": 9.7e-16, "with_the_methods'_highest_and_lowest_ionisation_energies": [9.6e-16, 1.2e-15]}, "kT = 3 eV": {"value": 6.1e-15, "with_the_methods'_highest_and_lowest_ionisation_energies": [6e-15, 6.7e-15]}, "kT = 5 eV": {"value": 3.4e-14, "with_the_methods'_highest_and_lowest_ionisation_energies": [3.4e-14, 3.6e-14]}, "kT = 10 eV": {"value": 1.6e-13, "with_the_methods'_highest_and_lowest_ionisation_energies": [1.6e-13, 1.7e-13]}}, "on_G₀W₀'s_levels": {"G₀W₀_levels_[binding_eV,kinetic_eV,electrons,make-up]": [[7.9, 17.5, 2, "35% Si 3p, 27% Si 3s"], [10.3, 23.8, 2, "65% Cl 3p"], [10.6, 24.5, 2, "99% Cl 3p"], [11.0, 23.5, 2, "97% Cl 3p"], [11.7, 20.7, 2, "83% Cl 3p"], [12.2, 21.3, 2, "54% Cl 3p"], [12.5, 24.1, 2, "68% Cl 3p"], [13.1, 28.5, 4, "54% C 2p"], [14.6, 28.3, 2, "59% C 2p, 38% H 1s"], [15.2, 26.5, 4, "60% C 2p, 35% H 1s"], [15.4, 20.4, 2, "30% C 2p, 26% Cl 3p"], [15.9, 24.2, 4, "57% C 2p, 29% H 1s"], [16.4, 19.2, 2, "33% C 2p"], [19.0, 21.8, 2, "29% C 2p, 23% P 3s"], [23.5, 34.4, 4, "52% C 2s, 35% H 1s"], [23.7, 14.9, 2, "88% Cl 3s"], [24.4, 16.6, 2, "65% Cl 3s"], [25.4, 20.1, 2, "30% C 2s, 22% P 3s"], [280.4, 435.5, 6, "99% C 1s", "DFT's"]], "BEB_cross_section_Å²": {"8 eV": 0.0235, "10 eV": 0.686, "12 eV": 1.87, "15 eV": 4.87, "20 eV": 10.6, "30 eV": 18.3, "50 eV": 23.8, "70 eV": 24.3, "100 eV": 22.9, "200 eV": 17.4, "500 eV": 9.83, "1000 eV": 5.86}, "its_peak": {"eV": 64, "Å²": 24.4}, "BEB_rate_coefficient_for_Maxwellian_electrons_m³_per_s": {"kT = 2 eV": 1.1e-15, "kT = 3 eV": 7.1e-15, "kT = 5 eV": 4e-14, "kT = 10 eV": 1.9e-13}, "agreement": "Its first level, at 7.92 eV, is 1% above ωB97M-V's vertical ionisation energy. Its peak is 13% above that on Hartree–Fock's levels, and its rate at kT = 3 eV is 17% above theirs."}, "in_ωB97M-V": {"dipole_moment_D": 6.57, "mean_polarisability_Å³": 18.7}, "atoms_in_ωB97X-D3(BJ)_Å": "Si 0.000 0.000 0.000; Cl 0.512 2.030 -0.519; Cl -0.974 0.310 1.898; C -1.861 0.415 -2.836; P -2.061 0.318 -1.041; C -3.160 -1.082 -0.723; C -2.969 1.798 -0.552; H -1.217 1.277 -3.067; H -2.830 0.529 -3.343; H -1.363 -0.497 -3.195; H -3.326 -1.154 0.361; H -4.124 -0.961 -1.238; H -2.675 -2.008 -1.064; H -2.346 2.677 -0.766; H -3.925 1.869 -1.092; H -3.148 1.756 0.532", "run_times": ["ωB97X-D3(BJ) relaxations of a neutral species, with its vibrations, and its single points in four functionals and with spin–orbit coupling, and its ions at that structure, its Hartree–Fock orbitals and its dipole in small fields, in PySCF (16 atoms): 742 s on 8 vCPUs (AMD EPYC).", "ωB97X-D3(BJ) single points of a neutral and its cation, with the neutral's Hartree–Fock orbitals and G0W0 levels, in PySCF (16 atoms): 123 s on 8 vCPUs (Intel Xeon)."]}